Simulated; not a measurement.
{"formula": "AgIn2F7", "space_group": "R-3m", "property": "dielectric response", "method": {"name": "r²SCAN perturbation theory, at 0 K", "program": "dft", "known_error": "In our tests against measurements, in r²SCAN, electronic permittivities under 5, in transition metals' compounds, were typically 10% off (4 crystals), and static ones under 20 were 4% off (85, mostly measured at room temperature)."}, "notes": ["In our tests on crystals that have gaps under 1.5 eV and no Pb or Bi, the electronic permittivity was up to 40% off.", "The indices and the reflectance, at normal incidence, hold well below the gap and above the vibrations, and the polarisability is by Clausius and Mossotti's relation.", "Tensors have x along a and y in the plane of a and b, and a Born tensor is that of the atom at its site's listed position, with a row for each direction of the field. An element's sites are numbered in the structure's order.", "The listed frequencies are harmonic, at Γ and transverse, with each degenerate set given once. Stability away from Γ wasn't calculated.", "The remaining notes are on the crystal's structure and ground state.", "r²SCAN puts Cu's and Ag's filled d levels too high, so such a compound's gap is typically 1 to 2 eV too narrow, and can close."], "caution": "Some of these results are doubtful; see the notes after them.", "values": {"static_permittivity": 9.28, "electronic_permittivity": 2.66, "ionic_permittivity": 6.62, "refractive_index": 1.63, "principal_refractive_indices": [1.631, 1.631, 1.631], "birefringence": 0.0, "reflectance_below_the_gap": 0.058, "electronic_polarisability_Å3_per_formula_unit": 11.3, "static_permittivity_tensor": [[11.0, 0, 0], [0, 11.0, 0], [0, 0, 5.87]], "electronic_permittivity_tensor": [[2.66, 0, 0], [0, 2.66, 0], [0, 0, 2.66]], "born_charges_e": [{"site": "Ag", "mean": 1.36, "tensor": [[1.34, 0, 0], [0, 1.34, 0], [0, 0, 1.38]]}, {"site": "In", "mean": 3.47, "tensor": [[3.52, 0, 0], [0, 3.52, 0], [0, 0, 3.37]]}, {"site": "F1", "mean": -1.19, "tensor": [[-0.71, 0, 0], [0, -0.71, 0], [0, 0, -2.15]]}, {"site": "F2", "mean": -1.22, "tensor": [[-1.39, 0, 0], [0, -1.39, 0], [0, 0, -0.86]]}, {"site": "F3", "mean": -1.2, "tensor": [[-1.43, 0, 0], [0, -1.43, 0], [0, 0, -0.75]]}, {"site": "F4", "mean": -1.13, "tensor": [[-1.01, 0, 0], [0, -1.01, 0], [0, 0, -1.37]]}], "infrared_active_frequencies_cm-1": [67, 111, 151, 191, 247, 263, 281, 432, 446, 575], "permittivity_that_each_adds": [0.04, 0.44, 3.15, 1.5, 0.0, 0.35, 0.86, 0.0, 0.19, 0.09], "other_optical_frequencies_cm-1": [50, 151, 166, 247, 272, 310, 432, 501], "highest_polar_longitudinal_frequency_cm-1": 619}, "structure": {"cell": {"a": 3.807, "c": 31.764}, "sites": [["Ag", "3a", 0, 0, 0], ["In", "6c", 0, 0, 0.435], ["F", "3b", 0, 0, 0.5], ["F", "6c", 0, 0, 0.0862], ["F", "6c", 0, 0, 0.2164], ["F", "6c", 0, 0, 0.3705]], "relaxed_in": "r²SCAN", "starting_structure": "a calculated one from the Alexandria database"}, "ground_state": {"method": "r²SCAN", "program": "dft", "energy_above_hull_meV_per_atom": 52, "magnetic_order": "none"}, "notes_on_the_results": {"notes": ["The least direct gap is only 1.27 eV in r²SCAN, whose gaps are usually too narrow, so the electronic permittivity and the figures that grow with it may be too large. In our tests r²SCAN's ε∞ was 7% above measurement in GaAs, but 29% in Cu₂O, whose band edge has d states.", "Of the 6.62 that the ions add to the mean permittivity, 3.15 comes from the vibration at 151 cm⁻¹ (kinetic energy 84% F and 15% In), 1.50 from that at 191 cm⁻¹ (89% F) and 0.86 from that at 281 cm⁻¹ (91% F). The lowest vibration that adds 0.1 or more is at 111 cm⁻¹ (75% Ag, 15% F and 10% In), and adds 0.44. The polar vibrations' mean frequency, weighted by what each adds and taken over inverse squares, is 168 cm⁻¹.", "The lowest optical vibration's kinetic energy is 79% In and 21% F, and the highest one's 95% F.", "The structure's symmetry forbids piezoelectricity."]}, "run_times": {"this_property": ["r²SCAN DFPT Γ-point phonons, permittivity and Born charges with their ground state (10 atoms, 169 k-points, further k-points of its own for the field's response): 59 s on 16 vCPUs (Intel Xeon)."]}}